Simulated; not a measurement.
{"formula": "Ca4GaSn", "space_group": "C2/c", "property": "Bader charges", "method": {"name": "r²SCAN, with Bader's analysis of the density", "program": "our DFT code", "known_error": "In our tests on over 100 crystals, our DFT code's and VASP's mean charges of an element differed by 0.01 e in the median, and by about 0.3 e at most, in perchlorates, where our DFT code's match a calculation with all the electrons."}, "notes": ["A Bader charge is not an oxidation state: in a salt it's usually smaller, and in an alloy it also counts how the atoms share the space.", "Our own script averages the atoms' charges, and gives any maximum of the density on a bond between two like atoms of a non-metal or metalloid to those atoms.", "Electrons between the atoms, as in an electride, count as an atom's unless the density has a maximum there.", "The values leave out spin–orbit coupling."], "structure": {"cell": {"a": 9.783, "b": 14.162, "c": 6.63, "beta": 120.02}, "sites": [["Ca", "8f", 0.1225, 0.1716, 0.0795], ["Ca", "8f", 0.2041, 0.4426, 0.2791], ["Ga", "4e", 0, 0.0092, 0.25], ["Sn", "4e", 0, 0.6399, 0.25]], "relaxed_in": "r²SCAN", "starting_structure": "a calculated one from the Alexandria database"}, "values": {"mean_charges_e": {"Ca": 1.29, "Ga": -2.4, "Sn": -2.75}, "mean_basin_volumes_Å3": {"Ca": 18.8, "Ga": 51.6, "Sn": 72.0}}, "ground_state": {"method": "r²SCAN", "program": "our DFT code", "energy_above_hull_meV_per_atom": 58, "magnetic_order": "none"}, "run_times": {"this_property": ["Our DFT code, r²SCAN single point with Bader charges (12 atoms, 240 k-points): 14 s on 16 vCPUs (AMD EPYC)."]}}